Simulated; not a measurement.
{"formula": "Rb2TlMnCl6", "space_group": "P-1", "property": "relaxed structure and formation energy", "method": {"name": "r²SCAN+U+rVV10 (U = 1.7 eV on Mn)", "program": "our DFT code", "known_error": "On oxides and halides with a U in our tests, it missed measured formation enthalpies by 0.03 eV per atom and volumes by 2% on average. Its competing phases and elements may have used any of our builds. Put on one zero, their energies agreed within 0.13 meV per atom in nine of ten, but about one magnetic run in fifty ended in another state."}, "notes": ["A learned potential took the relaxation's first steps, and DFT finished it. No distortion of lower symmetry was looked for, except any that an order of spins or orbitals brings, so the crystal may be unstable against one.", "The values with spin–orbit coupling rest on a further run, with no atom moved and the spins started along c. All the others leave it out. In our tests on six compounds, our DFT code and VASP differed by 0.01 eV per atom on average in the coupling's effect on the formation energy.", "The hull is built from a list of measured and predicted phases of these elements, in the same method. Most of those were relaxed by a learned potential and then loosely by DFT, which in a few left the potential's cell as it was.", "The energies of the metals with a U, and of O₂, F₂ and Cl₂, each have a shift that is fitted to measured formation enthalpies.", "The states at the Fermi level are averaged over about 0.1 eV.", "A label such as Rb1 counts that element's sites, in the structure's order.", "The formation energy is relative to bcc Rb, hcp Tl, Mn's fitted energy and Cl₂'s fitted energy.", "Our list of phases has no other structure of this formula, so none was compared.", "r²SCAN+U+rVV10 can choose the wrong magnetic order, or give one to a crystal that really has none."], "caution": "Some of these results are doubtful; see the notes after them.", "structure": {"cell": {"a": 7.265, "b": 7.399, "c": 12.771, "alpha": 89.22, "beta": 73.78, "gamma": 60.77}, "sites": [["Rb", "2i", 0.2425, 0.375, 0.1195], ["Rb", "2i", 0.2579, 0.8745, 0.6295], ["Tl", "1a", 0, 0, 0], ["Tl", "1g", 0, 0.5, 0.5], ["Mn", "2i", 0.4916, 0.75, 0.2547], ["Cl", "2i", 0.2035, 0.8369, 0.1709], ["Cl", "2i", 0.2155, 0.3468, 0.6505], ["Cl", "2i", 0.2561, 0.1093, 0.3787], ["Cl", "2i", 0.2721, 0.5967, 0.8585], ["Cl", "2i", 0.3075, 0.608, 0.4032], ["Cl", "2i", 0.3341, 0.0994, 0.8802]], "relaxed_in": "r²SCAN+U+rVV10 (U = 1.7 eV on Mn)", "before_relaxation": {"source": "a calculated one from the Open Quantum Materials Database", "space_group": "R-3", "cell": {"a": 7.579, "c": 17.927}, "sites": [["Rb", "6c", 0, 0, 0.2512], ["Tl", "3a", 0, 0, 0], ["Mn", "3b", 0, 0, 0.5], ["Cl", "18f", 0.0398, 0.4644, 0.2434]]}}, "values": {"formation_energy_eV_per_atom": -1.686, "energy_above_hull_meV_per_atom": 47, "band_gap_eV": 0.0, "states_at_fermi_level_per_eV_per_atom": 0.12, "unenhanced_sommerfeld_coefficient_mJ_per_K2_per_mol_of_atoms": 0.28, "density_g_per_cm3": 3.75, "volume_Å3_per_atom": 28.46, "magnetic_order": "antiferromagnetic", "kind_of_order_is_decided_in_this_method": false, "net_moment_μB_per_formula_unit": 0.0, "formation_energy_with_spin_orbit_eV_per_atom": -1.672, "band_gap_with_spin_orbit_eV": 0.0, "states_at_fermi_level_with_spin_orbit_per_eV_per_atom": 0.12, "dimensions_of_bonding": 3, "is_polar": false, "nearest_neighbours_Å": {"Mn–Cl": 2.42, "Tl–Cl": 2.71, "Rb–Cl": 3.27}, "neighbours": {"Rb1": "12 Cl at 3.35 to 4.27 Å [distorted RbCl₁₂ cuboctahedron]", "Rb2": "12 Cl at 3.27 to 4.16 Å [distorted RbCl₁₂ cuboctahedron]", "Tl1": "6 Cl (4 at 2.90 and 2 at 2.91 Å) [TlCl₆ octahedron, angles 86 to 94°]", "Tl2": "6 Cl (4 at 2.71 and 2 at 2.73 Å) [TlCl₆ octahedron]", "Mn": "6 Cl at 2.42 to 2.58 Å [MnCl₆ octahedron]", "Cl1 and Cl5": "1 Mn at 2.42 to 2.53 Å, 1 Tl at 2.71 to 2.90 Å (Mn–Cl–Tl 152 to 154°) and 2 Rb at 3.27 to 3.35 Å", "Cl2 and Cl6": "1 Mn at 2.43 to 2.54 Å, 1 Tl at 2.71 to 2.90 Å (Mn–Cl–Tl 158°) and 4 Rb (2 at 3.35 to 3.46 and 2 at 3.92 to 4.09 Å)", "Cl3 and Cl4": "1 Mn at 2.46 to 2.58 Å, 1 Tl at 2.73 to 2.91 Å (Mn–Cl–Tl 177 to 178°) and 4 Rb at 3.55 to 3.83 Å"}, "lowest_mixture_of_other_formulas": [{"formula": "RbMnCl3", "space_group": "P6_3/mmc", "share_of_atoms": 0.5, "formation_energy_eV_per_atom": -1.933, "structure_is_from": "the Materials Project"}, {"formula": "Rb3TlCl6", "space_group": "P2_1/c", "share_of_atoms": 0.333, "formation_energy_eV_per_atom": -1.759, "structure_is_from": "the Materials Project"}, {"formula": "Tl2Cl3", "space_group": "Pnma", "share_of_atoms": 0.167, "formation_energy_eV_per_atom": -1.08, "structure_is_from": "the Materials Project"}], "energy_above_that_mixture_meV_per_atom": 47}, "notes_on_the_results": {"notes": ["The crystal's relaxation began in space group R-3 with 10 atoms in the primitive cell, and didn't keep that symmetry.", "Through its 6 Cl, each Tl shares corners with 6 Mn. Through its 6 Cl, Mn shares corners with 6 Tl. That count leaves out Rb.", "The magnetic order is undecided, since the orders that were compared may have ended in different structures or states.", "Against the structure on which the magnetic orders were first compared, the lowest one's relaxation strains the crystal by up to 2.8% and shifts atoms by up to 0.50 Å.", "Occupations of the d shells' natural orbitals, out of 1 for each spin, with U = 1.7 eV on Mn: Mn, majority 1.00 × 3, 0.96, 0.95 and minority 0.12, 0.11, 0.03 × 3.", "The electrons with a U may settle in several states, and this is the lowest that a search found in this cell.", "Its Fermi level lies about 0.7 eV below a gap of about 2.9 eV, with 4 holes between them for every 40 atoms.", "The crystal comes out as a metal with its U, which suits insulators: a U favours moments, and an order of charges or orbitals that would open a gap can be missed."]}, "run_times": {"relaxation_and_ground_state": ["The learned potential PET-OMat, first guess at the structure, which DFT may not use (10 atoms): 11 s on 4 vCPUs (AMD EPYC).", "Our DFT code, r²SCAN+U+rVV10 single point, 7 runs (10 atoms, spin-polarised): from 13 s (3×3×3 k-mesh) to 19 s (4×4×4 k-mesh, light settings) on 4 vCPUs (Intel Xeon), summing to 1.9 min.", "Our DFT code, r²SCAN+U+rVV10 single point, 20 runs (spin-polarised): from 7 s (10 atoms, 256 k-points, light settings) to 3.0 min (40 atoms, 64 k-points, light settings) on 16 vCPUs, summing to 13 min.", "Our DFT code, r²SCAN+U+rVV10 search for the lowest filling of the orbitals, 2 runs (10 atoms, spin-polarised, light settings): 18 s (2×2×2 k-mesh) and 37 s (12 k-points) on 4 vCPUs (Intel Xeon).", "Our DFT code, r²SCAN+U+rVV10 search for the lowest filling of the orbitals, 2 runs (40 atoms, 4 k-points, spin-polarised, light settings): 52 s to 2.2 min each on 16 vCPUs (Intel Xeon).", "Our DFT code, r²SCAN+U+rVV10 relaxation, 7 runs (spin-polarised): from 25 s (10 atoms, 5×5×5 k-mesh, 7 steps) to 8.2 min (40 atoms, 40 k-points, 10 steps) on 16 vCPUs (Intel Xeon), summing to 20 min.", "Our DFT code, r²SCAN+U+rVV10 relaxation (20 atoms, 81 k-points, spin-polarised, 4 steps): 2.8 min on 32 vCPUs (Intel Xeon).", "Our DFT code, r²SCAN+U+rVV10 single point (20 atoms, 196 k-points, spin-polarised): 2.5 min on 16 vCPUs (Intel Xeon).", "Our DFT code, r²SCAN+U+rVV10 single point with band energies (40 atoms, 128 k-points, bands at 130 k-points, spin-polarised): 11 min on 16 vCPUs (Intel Xeon).", "Our DFT code, r²SCAN+U+rVV10 single point with density of states (40 atoms, 16 k-points, 128-point k-mesh for the density of states, spin-polarised): 3.2 min on 16 vCPUs (Intel Xeon).", "Our DFT code, r²SCAN+U+rVV10+SOC single point with density of states (40 atoms, 16 k-points, 128-point k-mesh for the density of states): 9.2 min on 16 vCPUs (Intel Xeon).", "Together these used 18 vCPU-hours."]}}